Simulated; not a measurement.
{"title": "Dissociative adsorption, on bare monoclinic ZrO₂(-111): SiMe₃(NMe₂) dissociates at its bond to NMe₂", "sort": "dissociative adsorption", "process": "Steps of this sort occur in an inhibitor's adsorption for area-selective deposition. These molecules and this surface are one of many combinations that were calculated for comparison, and need not be a working process.", "equation": "SiMe₃(NMe₂) → SiMe₃* + NMe₂*", "notation": "A star marks what is bound to the surface. Me is methyl and NMe₂ is dimethylamido.", "surface": "bare monoclinic ZrO₂(-111)", "molecules": ["SiMe₃(NMe₂), (dimethylamino)trimethylsilane (DMATMS)"], "series": [{"series": "on several surfaces: SiMe₃(NMe₂) dissociates at its bond to NMe₂", "what_changes": "the surface", "here": "bare monoclinic ZrO₂(-111)"}, {"series": "on bare monoclinic ZrO₂(-111): a precursor of Si dissociates at its bond to NMe₂", "what_changes": "the rest of the precursor", "here": "SiMe₃(NMe₂)"}], "method": {"slab": "The slab was cut from the bulk crystal, with 3 trilayers, of which the lowest is held. Its back is bare and relaxed. The cell has r²SCAN+rVV10's own lattice constants. For this record DFT relaxed all but the 36 held atoms of the slab's 108 (Zr₃₆O₇₂), in a periodic cell of 11.97 by 12.18 Å at 114° (1.33 nm²) that is 27.5 Å high.", "dft": "Plane-wave PAW DFT in our DFT code, with a cutoff of 540 eV (around which the plane waves fade out), the Γ point alone, Gaussian smearing of 0.01 eV and a dipole correction. Each gas is one molecule in a box, at the same cutoff. Structures were converged on r²SCAN+rVV10's own forces, to 0.03 eV/Å unless a doubt says otherwise, by our optimiser, in which a learned potential only chooses the next point. Each energy is then a single point with a search for lower electronic states, magnetic ones included. The values in HSE06-D3(BJ), rev-vdW-DF2, RPBE and ωB97M-V are such single points on r²SCAN+rVV10's structures, and not those methods' own minima or saddles. RPBE has no dispersion term, so can put a state that dispersion binds, as it does a large adsorbed molecule, far too high. The values on a finer k-mesh are single points on the same structures. VASP 6.6.1 repeated r²SCAN+rVV10's single points, with its own PAW datasets and a cutoff of 600 eV.", "search": "Paths were searched with the potential PET-MAD (PET-MAD-S 1.6, learned from r²SCAN without spin), with D3(BJ) added. From 8 choices of reacting atoms it relaxed 224 poses with the bonds half made, tried to climb from 34 of them to saddles, and drove the bonds from 20 other starts, and found 24 paths, repeats included. The choices were of these sorts: with the molecule's Si brought to an O atom bonded to two Zr, and its N to a Zr atom bonded to six O, across the bond between those; with the molecule's Si brought to an O atom bonded to two Zr, and its N to a Zr atom bonded to six O; with the molecule's Si brought to an O atom bonded to three Zr, and its N to a Zr atom bonded to six O, across the bond between those; with the molecule's Si brought to an O atom bonded to three Zr, and its N to a Zr atom bonded to six O; with the molecule's Si brought to an O atom bonded to four Zr, and its N to a Zr atom bonded to six O; with the molecule's Si brought to an O atom bonded to four Zr, and its N to a Zr atom bonded to six O, across the bond between those. A second learned potential made 175 further searches for saddles and relaxed 200 poses of the adsorbed gas. 3 of the lowest paths were then tried in DFT. The record gives one that runs downhill from the gas if there is one, and otherwise the lowest, preferring those without side reactions. Each saddle has a negative curvature in DFT, and was followed down on both sides. A lower path, or another reaction altogether, may exist. Any barrier between the gas and the path's start wasn't searched for in DFT.", "warnings": "The optimiser's points go through the program's interface for dynamics, which can warn of a trajectory's energy whenever the search jumps to an unrelated structure. A real change of electronic state at a given structure shows against its single point, and is then listed as a doubt."}, "known_errors": ["This sort of step missed our check against measurements. Against 2 measured activation energies of water's and methanol's sticking on Si(001), with zero-point terms added, r²SCAN+rVV10 was off by 0.45 eV on average (123% of their mean size), and too low in each. On the same structures the error was 0.27 eV (74%) in HSE06-D3(BJ), 0.33 eV (92%) in rev-vdW-DF2, 0.15 eV (40%) in RPBE. An apparent activation energy of sticking is only a rough measure of the saddle's energy from the gas. No precursor was checked.", "In 97 random steps of this kind, searched with one potential, a second search with twice the tries found a path more than 0.1 eV lower, or one with no barrier, in 16, where barriers averaged 0.9 eV. Three slower ones hadn't ended, and neither search can find a mechanism that wasn't among its routes.", "On our structures, mostly of non-metals, VASP's single points repeated 133 of r²SCAN+rVV10's barriers to 0.008 eV on average (1% of their mean size), and 159 reaction energies to 0.012 eV (1%). A finer k-mesh moved such values by under 0.01 eV on average (under 1%), and by 0.17 eV at most.", "Energies are electronic ones, extrapolated to no smearing, with no zero-point, thermal or entropy terms and no spin–orbit coupling. They hold for this slab and coverage, and the slab's size wasn't varied for this case."], "doubts": ["Some of these results are doubtful; see the notes after them."], "reacting_bonds": {"site_and_mechanism": "with the molecule's Si brought to an O atom bonded to three Zr, and its N to a Zr atom bonded to six O, across the bond between those", "bonds_to_form": ["Si109–O104", "N123–Zr92"], "bonds_to_break": ["Si109–N123"], "bonds_free_to_break_or_stay": ["O104–Zr92"]}, "outcome": "One saddle was found on the path.", "values": [{"quantity": "barrier", "definition": "The energy of the saddle less that of the adsorbed complex. The path itself starts 0.06 eV above the latter, and no barrier between those two was calculated.", "eV": null}, {"quantity": "saddle's energy from the gas", "definition": "The energy of the saddle less that of the reactants apart. It's negative where the saddle lies below the gas's level.", "eV": null}, {"quantity": "reverse barrier", "definition": "The energy of the saddle less that of the path's end.", "eV": null}, {"quantity": "largest rise", "definition": "Each method's own largest rise from one state to a later one, between the reactants and the products, among the states that it calculated. In r²SCAN+rVV10 it's from the adsorbed complex to the saddle.", "eV": null}, {"quantity": "adsorption energy", "definition": "The energy of the adsorbed complex less that of the reactants apart. It's negative where the gas binds, before it reacts. Only places near the reacting sites were searched.", "eV": {"r²SCAN+rVV10": -1.34, "HSE06-D3(BJ)": -1.48, "rev-vdW-DF2": -1.12, "RPBE": 0.3, "ωB97M-V": -1.46, "r²SCAN+rVV10 on a finer k-mesh": -1.34, "r²SCAN+rVV10 in VASP": -1.34}, "agreement": "The slab's 4 methods with dispersion agree on the sign, and span 0.36 eV, or 27% of r²SCAN+rVV10's value. RPBE, without dispersion, has the opposite sign to r²SCAN+rVV10."}, {"quantity": "reaction energy", "definition": "The energy of the path's end less that of the reactants apart. It's negative where the step releases energy. The product is the minimum in which this path ends, and may not be the lowest.", "eV": {"r²SCAN+rVV10": -0.98, "HSE06-D3(BJ)": -1.11, "rev-vdW-DF2": -0.71, "RPBE": 1.07, "ωB97M-V": -1.06, "r²SCAN+rVV10 on a finer k-mesh": -0.99, "r²SCAN+rVV10 in VASP": -0.98}, "agreement": "The slab's 4 methods with dispersion agree on the sign, and span 0.40 eV, or 41% of r²SCAN+rVV10's value. RPBE, without dispersion, has the opposite sign to r²SCAN+rVV10."}, {"quantity": "reaction energy to the lowest product found", "definition": "The same equation's energy, to the lowest product of a separate search over sites and conformers, which a learned potential proposed and DFT relaxed. No path to that product was calculated. This case's series take this value. Its route or site, before it relaxed: with the molecule's Si brought to an O atom bonded to two Zr, and its N to a Zr atom bonded to six O, across the bond between those. In it Zr97 is bonded to O73, O76, O100, O103, O94, O107 and N123; O107 is bonded to Si109, Zr83 and Zr97; Si109 is bonded to O107, C114, C118 and C110; N123 is bonded to C124, C122, Zr90 and Zr97.", "eV": {"r²SCAN+rVV10": -1.82, "HSE06-D3(BJ)": -2.01, "rev-vdW-DF2": -1.48, "RPBE": 0.31, "ωB97M-V": -1.98, "r²SCAN+rVV10 on a finer k-mesh": -1.82, "r²SCAN+rVV10 in VASP": -1.81}, "agreement": "The slab's 4 methods with dispersion agree on the sign, and span 0.53 eV, or 29% of r²SCAN+rVV10's value. RPBE, without dispersion, has the opposite sign to r²SCAN+rVV10."}], "notes": ["No rate is given, since the barrier or the vibrations that were calculated don't support one."], "states": {"about": "All of these are r²SCAN+rVV10's, unless a key names another method. An atom's number is its place in the cell, and a bonded neighbour is any atom within about 1.3 times the sum of the covalent radii, which at a saddle can be a mere contact. Energies count from the surface before the step, with any arriving gas far away. An imaginary wavenumber is from DFT's curvature along a direction that the optimiser's model gave, so its size is a lower limit. A slab's gap and edges are those of the whole thin slab at its k-points, surface states and underside included, so they aren't the material's own. Where a molecule has no bound empty level, its LUMO is a state of its box. The dipole is the whole cell's, and is positive where its positive end is on top.", "in_order": [{"state": "the surface before the step", "is": "a minimum", "lengths_Å": {"O104–Zr92": 2.08}, "bonded_neighbours_Å": {"Zr92": "O71 2.02, O104 2.08, O85 2.11, O95 2.17, O80 2.24, O102 2.24", "O104": "Zr92 2.08, Zr83 2.12, Zr98 2.27"}, "bader_charges_e": {"Zr92": 2.65, "O104": -1.33}, "gap_eV": {"r²SCAN+rVV10": 4.17, "HSE06-D3(BJ)": 5.26}, "band_edges_from_the_vacuum_eV": {"r²SCAN+rVV10": {"highest_filled": -6.88, "lowest_empty": -2.71}, "HSE06-D3(BJ)": {"highest_filled": -7.57, "lowest_empty": -2.31}}, "dipole_e_Å": 0.0}, {"state": "the arriving gas", "is": "a molecule of SiC₅H₁₅N", "lengths_Å": {"Si109–N123": 1.73}, "bonded_neighbours_Å": {"Si109": "N123 1.73, C114 1.87, C110 1.87, C118 1.88", "N123": "C124 1.45, C122 1.45, Si109 1.73"}, "bader_charges_e": {"Si109": 3.02, "N123": -1.51}, "homo_lumo_gap_eV": {"r²SCAN+rVV10": 4.76, "HSE06-D3(BJ)": 5.13}}, {"state": "the adsorbed complex", "is": "a minimum off the path, the lowest that was found with the gas whole, which may lie at another site", "energy_eV": -1.34, "lengths_Å": {"Si109–N123": 1.81, "N123–Zr99": 2.56, "H113–Zr93": 2.52}, "bonded_neighbours_Å": {"Zr93": "O72 2.02, O105 2.06, O86 2.11, O96 2.20, O100 2.24, O81 2.25", "Zr99": "O106 2.00, O75 2.08, O96 2.13, O105 2.26, O102 2.30, O78 2.32, N123 2.56", "Si109": "N123 1.81, C118 1.86, C114 1.87, C110 1.88", "H113": "C110 1.10", "N123": "C124 1.48, C122 1.49, Si109 1.81, Zr99 2.56"}, "bader_charges_e": {"Zr93": 2.65, "Zr99": 2.66, "Si109": 2.98, "H113": -0.02, "N123": -1.46, "sum over the atoms from the gas": 0.06}, "gap_eV": {"r²SCAN+rVV10": 4.16, "HSE06-D3(BJ)": 5.25}, "dipole_e_Å": 0.59, "other_bonds_since_the_reactants": "Zr99–N123 formed"}, {"state": "the path's start", "is": "a minimum", "energy_eV": -1.27, "lengths_Å": {"Si109–O104": 3.18, "N123–Zr92": 2.66, "Si109–N123": 1.81, "O104–Zr92": 2.08}}, {"state": "the saddle", "is": "a saddle", "energy_eV": -0.35, "lengths_Å": {"Si109–O104": 1.88, "N123–Zr92": 2.32, "Si109–N123": 2.05, "O104–Zr92": 2.19}, "angles_deg": {"N123–Si109–O104": 80, "Zr92–O104–Si109": 109, "Si109–N123–Zr92": 99, "O104–Zr92–N123": 68}, "imaginary_wavenumber_per_cm": 54, "bonded_neighbours_Å": {"Zr92": "O85 2.08, O71 2.16, O95 2.18, O104 2.19, O102 2.23, O80 2.24, N123 2.32", "O104": "Si109 1.88, Zr92 2.19, Zr83 2.27, Zr98 2.42", "Si109": "C114 1.88, C110 1.91, C118 1.96, O104 1.88, N123 2.05", "N123": "C124 1.47, C122 1.48, Si109 2.05, Zr92 2.32"}, "bader_charges_e": {"Zr92": 2.66, "O104": -1.48, "Si109": 2.98, "N123": -1.33, "sum over the atoms from the gas": 0.11}, "gap_eV": {"r²SCAN+rVV10": 3.04, "HSE06-D3(BJ)": 3.97}, "dipole_e_Å": 0.05}, {"state": "the path's end", "is": "a minimum", "energy_eV": -0.98, "lengths_Å": {"Si109–O104": 1.69, "N123–Zr92": 2.12, "Si109–N123": 3.45, "O104–Zr92": 2.51}, "bonded_neighbours_Å": {"Zr92": "O85 2.06, O95 2.14, O102 2.25, O80 2.28, O71 2.30, O104 2.51, N123 2.12", "O104": "Si109 1.69, Zr83 2.26, Zr98 2.43, Zr92 2.51", "Si109": "O104 1.69, C114 1.86, C110 1.87, C118 1.88", "N123": "C124 1.44, C122 1.46, Zr92 2.12"}, "bader_charges_e": {"Zr92": 2.62, "O104": -1.58, "Si109": 3.03, "N123": -1.19, "sum over the atoms from the gas": 0.29}, "gap_eV": {"r²SCAN+rVV10": 2.66, "HSE06-D3(BJ)": 3.55}, "dipole_e_Å": 0.35}]}, "structures": {"about": "Positions in Å of the reacting groups and the atoms that hold them, with the vacuum along +z. The slab is periodic in its plane, so two bonded atoms may be printed a cell apart. The minima and saddles are r²SCAN+rVV10's.", "the path's start": "O71 5.24 10.37 11.70; O80 3.15 11.17 12.91; Zr83 2.09 9.24 13.35; O85 7.21 11.28 13.67; Zr92 5.18 10.69 13.79; O95 6.40 8.91 13.79; Zr98 5.12 7.24 13.90; O102 4.56 12.83 14.31; O104 3.94 9.12 14.35; Si109 4.61 9.65 17.41; C110 5.22 9.70 19.18; H111 6.15 9.14 19.33; H112 5.36 10.71 19.57; H113 4.46 9.21 19.81; C114 2.98 10.54 17.33; H115 2.23 9.95 17.87; H116 2.59 10.67 16.31; H117 3.04 11.52 17.81; C118 4.46 7.83 16.98; H119 3.62 7.65 16.30; H120 4.26 7.26 17.89; H121 5.38 7.40 16.57; C122 5.95 11.90 16.86; N123 5.81 10.50 16.36; C124 7.14 9.87 16.50; H125 4.98 12.41 16.80; H126 6.65 12.45 16.23; H127 6.31 11.92 17.89; H128 7.12 8.83 16.18; H129 7.49 9.92 17.54; H130 7.87 10.43 15.91", "the saddle": "O71 5.22 10.38 11.66; O80 3.16 11.13 12.94; Zr83 2.07 9.26 13.36; O85 7.21 11.29 13.61; Zr92 5.20 10.76 13.79; O95 6.34 8.91 13.65; Zr98 5.15 7.20 13.89; O102 4.58 12.85 14.27; O104 3.95 9.17 14.62; Si109 3.99 9.26 16.50; C110 4.87 8.62 18.07; H111 5.51 7.76 17.88; H112 5.47 9.37 18.60; H113 4.09 8.28 18.75; C114 2.83 10.64 17.01; H115 1.84 10.23 17.22; H116 2.68 11.40 16.24; H117 3.19 11.14 17.92; C118 2.89 7.65 16.41; H119 2.06 7.71 15.70; H120 2.45 7.45 17.39; H121 3.48 6.74 16.19; C122 5.68 11.67 16.83; N123 5.63 10.42 16.04; C124 6.90 9.73 16.32; H125 4.81 12.29 16.64; H126 6.57 12.25 16.54; H127 5.74 11.45 17.90; H128 6.90 8.69 15.99; H129 7.14 9.75 17.38; H130 7.73 10.27 15.83", "the path's end": "O71 5.20 10.33 11.66; O80 3.19 11.13 13.00; Zr83 2.05 9.27 13.31; O85 7.17 11.33 13.34; Zr92 5.26 10.82 13.91; O95 6.31 8.96 13.81; Zr98 5.17 7.18 13.92; O102 4.55 12.92 14.30; O104 3.77 8.99 14.75; Si109 3.41 8.78 16.39; C110 4.91 8.06 17.24; H111 5.33 7.17 16.77; H112 5.70 8.80 17.33; H113 4.60 7.76 18.24; C114 2.83 10.36 17.19; H115 1.76 10.28 17.41; H116 2.94 11.21 16.52; H117 3.37 10.57 18.11; C118 2.07 7.47 16.54; H119 1.14 7.78 16.06; H120 1.87 7.30 17.60; H121 2.39 6.50 16.14; C122 5.76 11.93 16.88; N123 6.06 10.92 15.87; C124 7.35 10.35 16.15; H125 4.82 12.44 16.65; H126 6.55 12.69 16.92; H127 5.66 11.48 17.87; H128 7.42 9.30 15.83; H129 7.59 10.35 17.22; H130 8.18 10.94 15.68"}, "notes_on_the_results": {"doubts": ["Another proposed path, which might be lower, came to nothing in DFT. The path has a hump, at which no saddle was found."]}, "run_times": ["search for the step's paths with the learned potential PET-MAD and D3(BJ) (130 atoms): 4,115 s on 16 vCPUs (Intel Xeon).", "first guesses at the step's saddles with the learned potential PET-MAD and D3(BJ) (130 atoms): 460 s on 16 vCPUs (AMD EPYC).", "searches for saddles and their ends with a learned potential, and not DFT, 3 runs (130 atoms): 77 to 266 s each on one shared H100.", "relaxations with a learned potential, and not DFT, 2 runs (130 atoms): 32 to 71 s each on one shared H100.", "checks of the proposed structures with the learned potential PET-MAD and D3(BJ), 2 runs (130 atoms): 25 to 208 s each on 8 vCPUs (AMD EPYC, Intel Xeon).", "r²SCAN+rVV10 relaxation in our DFT code, with the learned potential PET-MAD choosing the steps, 9 runs (108 to 130 atoms): 50 to 184 s each on 16 vCPUs (AMD EPYC).", "r²SCAN+rVV10 single point in our DFT code, with a search for lower electronic states, 14 runs (108 to 130 atoms): 106 to 333 s each on 16 vCPUs (AMD EPYC, Intel Xeon).", "r²SCAN+rVV10 relaxation of a molecule in our DFT code, with the learned potential PET-MAD choosing the steps (22 atoms): 37 s on 8 vCPUs (AMD EPYC).", "r²SCAN+rVV10 single point of a molecule in our DFT code, with a search for lower electronic states, 2 runs (22 atoms): 52 to 65 s each on 8 vCPUs (AMD EPYC).", "r²SCAN+rVV10 search for saddles and their ends in our DFT code, with the learned potential PET-MAD choosing the steps (130 atoms): 4,536 s on 16 vCPUs (AMD EPYC).", "search for the lowest product with the learned potential PET-MAD and D3(BJ) (130 atoms): 690 s on 16 vCPUs (Intel Xeon).", "rev-vdW-DF2 single point in our DFT code, with a search for lower electronic states, 2 runs (108 to 130 atoms): 53 to 68 s each on 16 vCPUs (AMD EPYC).", "RPBE single point in our DFT code, with a search for lower electronic states, 2 runs (108 to 130 atoms): 44 to 56 s each on 16 vCPUs (AMD EPYC).", "HSE06-D3(BJ) single point in our DFT code, with a search for lower electronic states, 2 runs (108 to 130 atoms): 17 to 18 s each on one H200.", "ωB97M-V single point in our DFT code, with a search for lower electronic states, 2 runs (108 to 130 atoms): 37 to 39 s each on one H200.", "rev-vdW-DF2 single point of a molecule in our DFT code, with a search for lower electronic states (22 atoms): 30 s on 8 vCPUs (AMD EPYC).", "RPBE single point of a molecule in our DFT code, with a search for lower electronic states (22 atoms): 18 s on 8 vCPUs (AMD EPYC).", "HSE06-D3(BJ) single point of a molecule in our DFT code, with a search for lower electronic states (22 atoms): 15 s on one H200.", "ωB97M-V single point of a molecule in our DFT code, with a search for lower electronic states (22 atoms): 19 s on one H200.", "rev-vdW-DF2 single points on 3 structures in our DFT code, with a search for lower electronic states (130 atoms): 252 s on 16 vCPUs (AMD EPYC).", "RPBE single points on 3 structures in our DFT code, with a search for lower electronic states (130 atoms): 164 s on 16 vCPUs (AMD EPYC).", "HSE06-D3(BJ) single points on 3 structures in our DFT code, with a search for lower electronic states (130 atoms): 65 s on one H200.", "ωB97M-V single points on 3 structures in our DFT code, with a search for lower electronic states (130 atoms): 120 s on one H200.", "r²SCAN+rVV10 single points on 3 structures in our DFT code, with a search for lower electronic states (130 atoms): 1,177 s on 16 vCPUs (AMD EPYC).", "r²SCAN+rVV10 force constants by finite differences in our DFT code, 4 runs (108 to 130 atoms): 478 to 1,445 s each on 16 vCPUs (AMD EPYC).", "r²SCAN+rVV10 force constants by finite differences in our DFT code (22 atoms): 278 s on 8 vCPUs (AMD EPYC)."]}